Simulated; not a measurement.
{"formula": "LiMgAsO4", "space_group": "Pnma", "property": "relaxed structure and formation energy", "method": {"name": "r²SCAN", "program": "dft", "known_error": "On oxides and halides in our tests, it missed measured formation enthalpies by 0.07 eV per atom and volumes by 1% on average. Its competing phases and elements may have used any of our builds. Put on one zero, their energies agreed within 0.13 meV per atom in nine of ten, but about one magnetic run in fifty ended in another state."}, "notes": ["A learned potential took the relaxation's first steps, and DFT finished it. No distortion of lower symmetry was looked for, except any that an order of spins or orbitals brings, so the crystal may be unstable against one.", "The hull is built from a list of measured and predicted phases of these elements, in the same method. Most of those were relaxed by a learned potential and then loosely by DFT, which in a few left the potential's cell as it was.", "A label such as O1 counts that element's sites, in the structure's order.", "The formation energy is relative to bcc Li, hcp Mg, black As (not its usual form) and O₂ molecules.", "Our list of phases has no other structure of this formula, so none was compared.", "The gap in r²SCAN is typically 20 to 30% too narrow, by our tests."], "values": {"formation_energy_eV_per_atom": -2.184, "energy_above_hull_meV_per_atom": 3, "cohesive_energy_eV_per_atom": 4.69, "band_gap_eV": 4.57, "gap_is_direct": true, "least_direct_gap_eV": 4.57, "density_g_per_cm3": 3.75, "volume_Å3_per_atom": 10.77, "magnetic_order": "none", "dimensions_of_bonding": 3, "is_polar": false, "nearest_neighbours_Å": {"As–O": 1.67, "Mg–O": 2.05, "Li–O": 2.1}, "neighbours": {"Li": "6 O (2 at 2.10, 2 at 2.15 and 2 at 2.23 Å) [LiO₆ octahedron, angles 76 to 104°]", "Mg": "6 O at 2.05 to 2.19 Å [MgO₆ octahedron, angles 73 to 109°]", "As": "4 O (1 at 1.67, 1 at 1.69 and 2 at 1.70 Å) [AsO₄ tetrahedron, angles 100 to 116°]", "O1": "1 As at 1.69 Å, 1 Mg at 2.05 Å and 2 Li at 2.15 Å", "O2": "1 As at 1.67 Å, 2 Li at 2.10 Å and 1 Mg at 2.12 Å", "O3": "1 As at 1.70 Å, 2 Mg at 2.06 and 2.19 Å and 1 Li at 2.23 Å"}, "shortest_distances_of_other_pairs_Å": {"Li–Li": 2.98, "Li–Mg": 3.22, "Mg–Mg": 3.88}, "lowest_mixture_of_other_formulas": [{"formula": "LiMg4(AsO4)3", "space_group": "I-42d", "share_of_atoms": 0.714, "formation_energy_eV_per_atom": -2.227, "structure_is_by_analogy": true}, {"formula": "Li3AsO4", "space_group": "Pmn2_1", "share_of_atoms": 0.286, "formation_energy_eV_per_atom": -2.087, "structure_is_from": "the Materials Project"}], "energy_above_that_mixture_meV_per_atom": 3}, "structure": {"cell": {"a": 10.404, "b": 5.958, "c": 4.866}, "sites": [["Li", "4a", 0, 0, 0], ["Mg", "4c", 0.2257, 0.25, 0.4921], ["As", "4c", 0.4063, 0.25, 0.9325], ["O", "4c", 0.0555, 0.25, 0.7046], ["O", "4c", 0.4026, 0.25, 0.2766], ["O", "8d", 0.1701, 0.531, 0.2773]], "relaxed_in": "r²SCAN", "before_relaxation": {"source": "a calculated one from the Materials Project", "space_group": "Pnma", "cell": {"a": 10.579, "b": 6.051, "c": 4.947}, "sites": [["Li", "4a", 0, 0, 0], ["Mg", "4c", 0.2252, 0.25, 0.4939], ["As", "4c", 0.4057, 0.25, 0.9349], ["O", "4c", 0.055, 0.25, 0.7035], ["O", "4c", 0.4019, 0.25, 0.2801], ["O", "8d", 0.1711, 0.531, 0.2783]]}}, "notes_on_the_results": {"notes": ["Through its 6 O, Li shares edges with 2 Li, 2 Mg and 2 As, and corners with 4 Mg and 2 As. Through its 6 O, Mg shares edges with 2 Li and 1 As, and corners with 4 Li, 4 Mg (Mg–O–Mg 132°) and 4 As. Through its 4 O, As shares edges with 2 Li and 1 Mg, and corners with 2 Li and 4 Mg.", "The relaxed crystal is itself among the listed phases, one from the Materials Project, and the Materials Project or the COD lists a sample in its space group.", "No moments survive from a start with parallel spins.", "The band gap is direct, at Γ."]}, "run_times": {"relaxation_and_ground_state": ["The learned potential PET-MAD, first guess at the structure, which DFT may not use (28 atoms): 15 s on 4 vCPUs (Intel Xeon).", "r²SCAN single point (28 atoms, 36 k-points, spin-polarised): 20 s on 4 vCPUs (AMD EPYC).", "r²SCAN single point (28 atoms, 140 k-points): 10 s on 16 vCPUs (AMD EPYC).", "r²SCAN relaxation (28 atoms, 36 k-points, 5 steps): 9 s on 16 vCPUs (AMD EPYC).", "r²SCAN single point with band energies (28 atoms, 36 k-points, bands at 72 k-points): 11 s on 16 vCPUs (AMD EPYC).", "r²SCAN single point with band energies (28 atoms, 36 k-points, bands at 4 k-points): 12 s on 4 vCPUs (AMD EPYC).", "Together these used 11 vCPU-minutes."]}}